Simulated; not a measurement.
{"formula": "Rb4AgI2Br", "space_group": "P2/m", "property": "electric field gradients and quadrupole couplings", "method": {"name": "r²SCAN+rVV10", "program": "dft", "known_error": "In our tests on 74 crystals, 83 quadrupole couplings of various elements lay typically 10% from the measured ones, and within 25% four times in five, though small ones can be far off."}, "notes": ["The gradients are for atoms at rest. Vzz is the tensor's principal value of largest size. A coupling is the size of eQVzz/h, for the isotope's tabulated quadrupole moment Q (Stone, IAEA, INDC(NDS)-0833, 2021). A site's number counts its element's sites in the structure's order.", "Spin–orbit coupling is left out, which can move the gradients at and beside I. In our tests it moved some heavy elements' by next to nothing, and Bi's in Bi₂Se₃ by over half.", "The remaining notes are on the crystal's structure and ground state.", "r²SCAN+rVV10 puts Cu's and Ag's filled d levels too high, so such a compound's gap is typically 1 to 2 eV too narrow, and can close."], "caution": "Some of these results are doubtful; see the notes after them.", "structure": {"cell": {"a": 8.751, "b": 5.036, "c": 8.772, "beta": 109.28}, "sites": [["Rb", "2m", 0.2357, 0, 0.7403], ["Rb", "2n", 0.2398, 0.5, 0.2522], ["Ag", "1a", 0, 0, 0], ["I", "1e", 0.5, 0.5, 0], ["I", "1g", 0.5, 0, 0.5], ["Br", "1f", 0, 0.5, 0.5]], "relaxed_in": "r²SCAN+rVV10", "starting_structure": "a calculated one from the Alexandria database"}, "values": {"sites": {"Rb1": {"Vzz_1e21_V_per_m2": 0.48, "asymmetry": 0.07, "isotope": "87Rb", "quadrupole_coupling_size_MHz": 1.56, "highest_NQR_line_MHz": 0.783}, "Rb2": {"Vzz_1e21_V_per_m2": -0.42, "asymmetry": 0.81, "isotope": "87Rb", "quadrupole_coupling_size_MHz": 1.37, "highest_NQR_line_MHz": 0.754}, "Ag": {"Vzz_1e21_V_per_m2": 0.58, "asymmetry": 0.49}, "I1": {"Vzz_1e21_V_per_m2": 1.71, "asymmetry": 0.71, "isotope": "127I", "quadrupole_coupling_size_MHz": 28.5, "highest_NQR_line_MHz": 7.91}, "I2": {"Vzz_1e21_V_per_m2": 2.09, "asymmetry": 0.29, "isotope": "127I", "quadrupole_coupling_size_MHz": 34.8, "highest_NQR_line_MHz": 10.3}, "Br": {"Vzz_1e21_V_per_m2": -0.79, "asymmetry": 0.56, "Vzz_axis": "at 51° to its shortest bond (to Rb)", "isotope": "79Br", "quadrupole_coupling_size_MHz": 5.92, "highest_NQR_line_MHz": 3.11}}}, "ground_state": {"method": "r²SCAN+rVV10", "program": "dft", "energy_above_hull_meV_per_atom": 83, "magnetic_order": "none"}, "notes_on_the_results": {"notes": ["By Löwdin's projections, Br's p orbital along the axis of Vzz holds 1.93 electrons, and the two across it 1.93 each on average. These counts move charge from anions to cations, so they compare only between sites with like neighbours, and to about 0.03 electron. In our tests an imbalance of under 0.2 electron followed the gradient poorly.", "Where the asymmetry is near 1, Vzz's sign and axis say little."]}, "run_times": {"this_property": ["r²SCAN+rVV10 single point with electric field gradients (8 atoms, 120 k-points): 27 s on 4 vCPUs (Intel Xeon).", "r²SCAN+rVV10 single point (8 atoms, 120 k-points): 42 s on 4 vCPUs (Intel Xeon).", "Together these used 4.6 vCPU-minutes."]}}